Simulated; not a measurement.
{"formula": "Sr3Cu2IrO9", "space_group": "P-3m1", "property": "Mössbauer parameters", "of": {"nucleus": "193Ir"}, "method": {"name": "r²SCAN", "program": "dft", "known_error": "These runs use the DFT code's usual PAW data, as the ground state did."}, "notes": ["The hyperfine field rests on the calculated magnetic order, leaves out its orbital and dipolar parts, which can be as large, and isn't given as a value. It has hardly been tested at this nucleus, and may be several times off.", "Spin–orbit coupling is left out, which can move the gradients at and beside Ir. In our tests it moved some heavy elements' by next to nothing, and Bi's in Bi₂Se₃ by over half.", "The gradients are those of the magnetic state, whose order, uneven filling of the orbitals or slight distortion can give a site a gradient or an asymmetry that the structure's symmetry forbids.", "The gradient at Ir depends on how its open d shell is filled, which spin–orbit coupling, left out here, can change. In our tests on four salts of Fe with nearly degenerate d orbitals, the splittings were mostly 1.6 to 3 times too large.", "The remaining notes are on the crystal's structure and ground state.", "Without a U, r²SCAN can turn an insulating oxide or halide with moments into a metal.", "The magnetic orders were compared without spin–orbit coupling, which is strong on Ir, and can change which is lowest.", "r²SCAN can give a metal moments that are too large, or that the real one lacks, and can choose the wrong order."], "caution": "The crystal's structure or ground state is in some doubt; see the notes after the results.", "structure": {"cell": {"a": 5.489, "c": 6.781}, "sites": [["Sr", "1a", 0, 0, 0], ["Sr", "2d", "1/3", "2/3", 0.3208], ["Cu", "2d", "1/3", "2/3", 0.8437], ["Ir", "1b", 0, 0, 0.5], ["O", "3e", 0.5, 0, 0], ["O", "6i", 0.165, 0.835, 0.6628]], "relaxed_in": "r²SCAN", "starting_structure": "a calculated one from the Alexandria database"}, "values": {"sites": {"Ir": {"isomer_shift_mm_per_s": 0.78, "quadrupole_splitting_mm_per_s": -0.06, "Vzz_1e21_V_per_m2": -0.38, "asymmetry": 0, "Vzz_axis": "along c", "contact_hyperfine_field_T": null}}}, "ground_state": {"method": "r²SCAN", "program": "dft", "energy_above_hull_meV_per_atom": 52, "magnetic_order": "antiferromagnetic", "kind_of_order_is_decided_in_this_method": false}, "notes_on_the_results": {"notes": ["The parameters are for atoms at rest. Velocities are for the γ ray of 73 keV. The splitting has the sign of eQVzz, for the ground level's tabulated quadrupole moment Q of +751 mb (Stone, IAEA, INDC(NDS)-0833, 2021).", "At Ir the calculation gives a contact hyperfine field of size 54.9 T.", "By Löwdin's projections in the DFT code, Ir's d orbitals hold 6.57 electrons, and dxy + dx²−y² − (dxz + dyz)/2 − dz² is 0.00, with z along the axis of Vzz. These counts move charge from anions to cations, so they compare only between sites with like neighbours, and to about 0.03 electron. A positive imbalance makes Vzz more positive, but uneven p orbitals, which aren't counted, often outweigh it.", "The isomer shift is against Ir metal, from the density at the nucleus by a straight line that is fitted to the measured shifts of 7 sites. So few sites make the known error itself unsure, and five of them are complex ions, which we calculated in salts of our own choice.", "The remaining notes are on the crystal's structure and ground state.", "The magnetic order is undecided, since the lowest states are too close to rank with confidence."]}, "run_times": {"this_property": ["r²SCAN single point with electric field gradients (30 atoms, 400 k-points, spin-polarised): 40 s on 16 vCPUs (Intel Xeon).", "r²SCAN single point with electric field gradients on a coarser k-mesh as a check (30 atoms, 144 k-points, spin-polarised): 75 s on 4 vCPUs (Intel Xeon).", "r²SCAN single point (30 atoms, 243 k-points, spin-polarised): 34 s on 16 vCPUs (AMD EPYC).", "Together these used 25 vCPU-minutes."]}}